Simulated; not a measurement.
{"formula": "BiPtS", "space_group": "P2_13", "property": "Bader charges", "method": {"name": "r²SCAN, with Bader's analysis of the density", "program": "our DFT code", "known_error": "In our tests on over 100 crystals, our DFT code's and VASP's mean charges of an element differed by 0.01 e in the median, and by about 0.3 e at most, in perchlorates, where our DFT code's match a calculation with all the electrons."}, "notes": ["A Bader charge is not an oxidation state: in a salt it's usually smaller, and in an alloy it also counts how the atoms share the space.", "Our own script averages the atoms' charges, and gives any maximum of the density on a bond between two like atoms of a non-metal or metalloid to those atoms.", "Electrons between the atoms, as in an electride, count as an atom's unless the density has a maximum there.", "The values leave out spin–orbit coupling."], "structure": {"cell": {"a": 6.353}, "sites": [["Bi", "4a", 0.3722, 0.3722, 0.3722], ["Pt", "4a", 0.0184, 0.0184, 0.0184], ["S", "4a", 0.6146, 0.6146, 0.6146]], "relaxed_in": "r²SCAN", "starting_structure": "a calculated one, made by putting other elements into a structure from the Materials Project or the Crystallography Open Database and relaxing it with the learned potential PET-OMat"}, "values": {"mean_charges_e": {"Bi": 0.91, "Pt": -0.29, "S": -0.61}, "mean_basin_volumes_Å3": {"Bi": 22.8, "Pt": 20.9, "S": 20.4}}, "ground_state": {"method": "r²SCAN", "program": "our DFT code", "energy_above_hull_meV_per_atom": 57, "magnetic_order": "none"}, "run_times": {"this_property": ["Our DFT code, r²SCAN single point with Bader charges (12 atoms, 432 k-points): 30 s on 4 vCPUs (AMD EPYC)."]}}